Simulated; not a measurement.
{"formula": "Tl3CuNb2Se12", "space_group": "P2_1/c", "property": "an insulator's quasiparticle gap, as photoemission measures it", "method": {"name": "G₀W₀, starting from the crystal as relaxed in r²SCAN+rVV10", "program": "dft", "settings": {"start": "r²SCAN"}, "as_run": ["G₀W₀ from r²SCAN, by the DFT code, on the structure that r²SCAN+rVV10 relaxed in the DFT code, with the screening's full dependence on frequency and without spin–orbit coupling or phonons."], "by_quantity": ["band gap, least direct gap: G₀W₀ from r²SCAN"], "in_general": "One step of many-body perturbation theory corrects a starting functional's band edges for screened exchange and correlation. Excitons, phonons and spin–orbit coupling, which usually lower absorption edges, are left out. Started from r²SCAN it averaged 0.1 eV above 24 simple solids' measured gaps, and started from HSE06 0.3, scattering by 0.2. Those tests extrapolated the basis, where this calculation takes the DFT code's correction for it, and their errors needn't hold where compact d or f levels form a band edge. The DFT code calculates the quasiparticle levels. Our own scripts extrapolate them in k-points, apply the DFT code's correction for the incomplete basis, interpolate the corrections onto the crystal's denser bands, and for heavy atoms may estimate spin–orbit coupling from its effect in r²SCAN."}, "notes": ["G₀W₀ from r²SCAN, by the DFT code, on the structure that r²SCAN+rVV10 relaxed in the DFT code, with the screening's full dependence on frequency and without spin–orbit coupling or phonons."], "caution": "Some of these results are doubtful; see the notes after them.", "structure": {"cell": {"a": 9.583, "b": 13.257, "c": 16.919, "beta": 117.73}, "sites": [["Tl", "4e", 0.1108, 0.0908, 0.2341], ["Tl", "4e", 0.2436, 0.5778, 0.9962], ["Tl", "4e", 0.3287, 0.1175, 0.8513], ["Cu", "4e", 0.1073, 0.188, 0.4279], ["Nb", "4e", 0.216, 0.7251, 0.2212], ["Nb", "4e", 0.4083, 0.2235, 0.5839], ["Se", "4e", 0.0032, 0.6407, 0.6309], ["Se", "4e", 0.0007, 0.1116, 0.0167], ["Se", "4e", 0.0615, 0.7059, 0.7992], ["Se", "4e", 0.0824, 0.564, 0.1585], ["Se", "4e", 0.1276, 0.2285, 0.573], ["Se", "4e", 0.3325, 0.7209, 0.6189], ["Se", "4e", 0.3512, 0.6587, 0.3947], ["Se", "4e", 0.3626, 0.6019, 0.8239], ["Se", "4e", 0.3606, 0.158, 0.4379], ["Se", "4e", 0.394, 0.0834, 0.0632], ["Se", "4e", 0.3895, 0.0662, 0.6698], ["Se", "4e", 0.4964, 0.6784, 0.2456]], "relaxed_in": "r²SCAN+rVV10", "starting_structure": "a measured one from the Crystallography Open Database"}, "values": {"band_gap_by_G₀W₀_from_r²SCAN_in_eV": 1.73, "least_direct_gap_by_G₀W₀_from_r²SCAN_in_eV": 1.73, "excess_of_the_least_direct_gap_over_the_band_gap_by_G₀W₀_from_r²SCAN_in_eV": 0}, "notes_on_the_results": {"notes": ["Band gap by G₀W₀: 1.73 eV, direct, at Γ. Other k-points, in another valley or along a flat band, lie so near an edge in energy that whether the gap is direct is too close to tell. Taken at face value, the valence band is 0.03 eV lower at a point near k = (0.28, 0, −0.72) than at Γ, and the conduction band is 0.01 eV higher at the zone-boundary point k = (0.5, 0.5, 0) than at Γ. In r²SCAN+rVV10 the conduction-band bottom is at a point near k = (0.5, 0.45, 0), where G₀W₀'s band is too near its own bottom to tell which is lower. Here k is in the reciprocal axes of the conventional cell.", "In r²SCAN without rVV10, G₀W₀'s two edge states lie 1.19 eV apart. With bare exact exchange in place of r²SCAN's exchange and correlation they would lie 7.4 eV apart, so screening takes back 5.7 eV. The quasiparticles' weights Z are 0.74 at the top and 0.75 at the bottom.", "Convergence: 4 k-points, with the screening and the empty bands cut off at 100 eV, give an unconverged 1.69 eV between the final edge states. Extrapolating the mesh, from 2 and 4 points, changes that by +0.01 eV. The DFT code's own correction for the incomplete basis, taken from two further runs on that finer mesh, one without it and one with it and with the program's own choice of bands and screening cutoff, changes those states' separation by +0.02 eV. The numerical error is about ±0.25 eV, mostly from the basis. That error's share from the basis isn't measured for this crystal, but is taken as 40% of the correction, and at least 0.25 eV.", "The compact d levels of Cu converge very slowly with the basis in GW, so where they form a band edge, the gap rests on the DFT code's correction for that basis, and may be off by a few tenths of an eV. Spin–orbit coupling narrows r²SCAN's gap by 0.03 eV, and with its effect on each edge G₀W₀ would give about 1.70 eV."], "on_the_method": {"caveats": ["The compact d levels of Cu converge very slowly with the basis in GW, so where they form a band edge, the gap rests on the DFT code's correction for that basis, and may be off by a few tenths of an eV.", "The numerical error is about ±0.25 eV, mostly from the basis. That error's share from the basis isn't measured for this crystal, but is taken as 40% of the correction, and at least 0.25 eV."], "uncertainty_of_the_calculation": {"band gap": "0.25 eV"}}}, "run_times": {"this_calculation": ["G₀W₀@r²SCAN quasiparticle energies with their ground state, 2 runs (72 atoms, 4,872 bands, 100 eV screening cutoff): 2.0 min (2 k-points) and 5.3 min (4 k-points) on 60 vCPUs (AMD EPYC).", "G₀W₀@r²SCAN quasiparticle energies without the basis correction, with their ground state (72 atoms, 4 k-points, 4,872 bands, 100 eV screening cutoff): 3.2 min on 60 vCPUs (Intel Xeon).", "G₀W₀@r²SCAN quasiparticle energies with the basis correction, with their ground state (72 atoms, 4 k-points, 2,946 bands, 100 eV screening cutoff): 11 min on 60 vCPUs (Intel Xeon).", "r²SCAN+rVV10 single point with band energies, 2 runs (72 atoms, 6 k-points): 76 s (bands at 3 k-points) and 1.9 min (bands at 1 k-point) on 16 vCPUs (Intel Xeon).", "r²SCAN single point, 2 runs (72 atoms): 28 s (6 k-points) and 67 s (24 k-points) on 16 vCPUs (AMD EPYC).", "r²SCAN single point with band energies, 4 runs (72 atoms, 6 k-points): from 42 s (bands at 3 k-points) to 8.5 min (bands at 47 k-points) on 16 vCPUs, summing to 14 min.", "r²SCAN+SOC single point with band energies (72 atoms, 6 k-points, with a search for the band edges over many further k-points): 6.2 min on 16 vCPUs (AMD EPYC).", "Together these used 28 vCPU-hours."]}}